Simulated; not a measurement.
{"material": "Tl(0001) on Ta-ended Ta₂AlC(0001) (211 MAX structure)", "family": "metal films on conducting carbides and nitrides", "design": {"metal": "Tl(0001)", "substrate": "Ta2AlC(0001):Ta"}, "interface": "Tl(0001) on Ta-ended Ta₂AlC(0001) (211 MAX structure)", "metal_structure": "hcp", "model": "A clean film on a clean face, at 0 K. It is strained to a common cell with at least six of its atoms to a layer, and never to a smaller one or a multiple of that, even where the two lattices match, so it usually meets the face at many different sites. The work of adhesion is the work to part them, or twice the metal's surface energy if that is less. The contact angle follows from it by the Young–Dupré equation.", "method": "r²SCAN+rVV10 with PAW at 450 eV, in the DFT code. The learned potential PET-MAD searched for the face's reconstruction and the film's placing, and DFT relaxed the lowest that it found, with the ceramic's lower half held and the film's outer layers rigid. There is no dipole correction. Each material's crystal and surface energy, and an insulator's band edges, were calculated once beforehand, and aren't among this design's timed runs.", "check_against_measurements": {"summary": "The work of adhesion was compared with published wetting, mostly read at second hand (Samsonov 1980, Xiao 1996, Nicholas 1998, Frage 2002, and others). Nearly all is of liquid drops, whose works were divided by 0.78, the median ratio of the liquids' measured tensions to the calculated surface energies. Only six pairs on these crystals were scored, too few for a verdict. Changes between Ag, Cu, Co and Ni on TiN were 0.89 J/m² off, against 1.68 for predicting none. The one change of substrate was 2.7 J/m² off, against a single doubtful angle for Co on ZrN, so the least change is supported only for a change of metal. On TiN and TiC, Ag, Cu, Co and Sn came out 0.5 to 1.2 J/m² too high. Pairs that reacted in the laboratory or were disputed were left out, though some are allowed here, such as Co on TiC. The angle was not scored, and the height is unchecked. Those six are all on the rock salt structure. Two that were found later, Cu on Mo₂C and Ag on Ti₂SnC, were missed by 0.1 and 0.2 J/m². The second was calculated to wet fully, so its value is just twice silver's surface energy. The other structures are unchecked, as are films of Sb, Bi and compounds.", "properties": {"work of adhesion": {"bar": "missed, with an error in a change of 1.30 J/m² where at most 0.45 was allowed, on 4 independent changes where 8 were needed", "least_change_taken_as_resolved": "1.5 J/m²"}}}, "warnings": ["This face's ending names its highest atoms, or an ionic crystal's highest cation, which needn't make up its whole outer plane."], "work_of_adhesion_J_per_m2": 0.94, "work_to_part_J_per_m2": 2.3, "work_to_part_before_sides_relax_J_per_m2": 2.52, "work_to_part_by_PET_MAD_J_per_m2": 1.91, "given_back_as_sides_relax_J_per_m2": {"film": 0.2, "ceramic": 0.01}, "contact_angle_degrees": 0, "metal_surface_energy_J_per_m2": 0.47, "ceramic_surface_energy_mean_of_both_faces_J_per_m2": 2.78, "first_layer_above_highest_ceramic_atom_angstrom": 2.56, "first_layer_to_nearest_ceramic_atom": {"Tl–Al": {"least_angstrom": 7.4, "mean_angstrom": 7.41, "film_atoms": 7, "film_atoms_near_the_least": 7, "near_means_within_angstrom": 0.35}, "Tl–Ta": {"least_angstrom": 2.84, "mean_angstrom": 2.92, "film_atoms": 7, "film_atoms_near_the_least": 7, "near_means_within_angstrom": 0.35}, "Tl–C": {"least_angstrom": 3.76, "mean_angstrom": 3.92, "film_atoms": 7, "film_atoms_near_the_least": 7, "near_means_within_angstrom": 0.35}}, "in_the_top_angstrom_of_a_cell_of_the_bare_face": "1 Ta", "area_angstrom2": 73.4, "film_principal_strains": [-0.0027, -0.0027], "angle_as_laid_between_film_shortest_in_plane_bond_and_face_shortest_repeat_degrees": 19.1, "k_mesh": [3, 3, 1], "crystals": ["Ta₂AlC is indexed in P63/mmc, with a = 3.069 Å, c = 13.909 Å, as DFT relaxed it. It started from the Materials Project's entry mp-1025441, which PET-MAD relaxed first."], "structure_relaxed_by_PET_MAD": {"cell_angstrom": [[9.206, 0.0, 0.0], [-4.603, 7.973, 0.0], [0.0, 0.0, 33.856]], "elements": ["Al", "Al", "Al", "Al", "Al", "Al", "Al", "Al", "Al", "Ta", "Ta", "Ta", "Ta", "Ta", "Ta", "Ta", "Ta", "Ta", "C", "C", "C", "C", "C", "C", "C", "C", "C", "Ta", "Ta", "Ta", "Ta", "Ta", "Ta", "Ta", "Ta", "Ta", "Al", "Al", "Al", "Al", "Al", "Al", "Al", "Al", "Al", "Ta", "Ta", "Ta", "Ta", "Ta", "Ta", "Ta", "Ta", "Ta", "C", "C", "C", "C", "C", "C", "C", "C", "C", "Ta", "Ta", "Ta", "Ta", "Ta", "Ta", "Ta", "Ta", "Ta", "Tl", "Tl", "Tl", "Tl", "Tl", "Tl", "Tl", "Tl", "Tl", "Tl", "Tl", "Tl", "Tl", "Tl", "Tl", "Tl", "Tl", "Tl", "Tl", "Tl", "Tl", "Tl", "Tl", "Tl", "Tl", "Tl", "Tl", "Tl"], "positions_angstrom": [[-0.003, 1.773, 5.5], [-1.537, 4.431, 5.5], [-3.071, 7.088, 5.5], [3.066, 1.773, 5.5], [1.532, 4.431, 5.5], [-0.003, 7.088, 5.5], [6.135, 1.773, 5.5], [4.6, 4.431, 5.5], [3.066, 7.088, 5.5], [1.529, 0.889, 7.719], [-0.006, 3.547, 7.719], [-1.54, 6.204, 7.719], [4.597, 0.889, 7.719], [3.063, 3.547, 7.719], [1.529, 6.204, 7.719], [7.666, 0.889, 7.719], [6.132, 3.547, 7.719], [4.597, 6.204, 7.719], [9.203, 0.002, 8.976], [7.669, 2.659, 8.976], [6.134, 5.317, 8.976], [3.066, 0.002, 8.976], [1.531, 2.659, 8.976], [-0.003, 5.317, 8.976], [6.134, 0.002, 8.976], [4.6, 2.659, 8.976], [3.066, 5.317, 8.976], [0.0, 1.772, 10.237], [-1.534, 4.429, 10.237], [-3.069, 7.087, 10.237], [3.069, 1.772, 10.237], [1.534, 4.429, 10.237], [-0.0, 7.087, 10.237], [6.137, 1.772, 10.237], [4.603, 4.429, 10.237], [3.069, 7.087, 10.237], [1.536, 0.883, 12.488], [-0.0, 3.539, 12.486], [-1.54, 6.201, 12.487], [4.599, 0.878, 12.488], [3.071, 3.537, 12.488], [1.53, 6.196, 12.489], [7.667, 0.88, 12.486], [6.133, 3.54, 12.486], [4.6, 6.201, 12.488], [0.002, 1.763, 14.718], [-1.531, 4.429, 14.713], [-3.067, 7.09, 14.73], [3.076, 1.766, 14.731], [1.542, 4.418, 14.719], [-0.002, 7.08, 14.729], [6.134, 1.766, 14.719], [4.608, 4.433, 14.721], [3.065, 7.085, 14.724], [-4.615, 7.969, 15.981], [-1.535, 2.652, 15.979], [-3.062, 5.33, 15.979], [-1.529, 7.967, 16.003], [1.552, 2.641, 15.983], [0.015, 5.294, 15.977], [1.523, 7.957, 15.982], [4.615, 2.665, 15.986], [3.074, 5.309, 15.962], [1.525, 0.868, 17.245], [0.012, 3.515, 17.204], [-1.512, 6.187, 17.237], [4.605, 0.892, 17.252], [3.08, 3.545, 17.243], [1.544, 6.176, 17.242], [7.647, 0.878, 17.225], [6.148, 3.563, 17.21], [4.593, 6.204, 17.242], [11.81, 1.933, 19.843], [8.98, 4.333, 19.957], [9.807, 7.481, 19.836], [5.818, 2.716, 19.949], [12.372, 5.259, 19.863], [4.082, 8.73, 19.912], [6.335, 6.394, 19.838], [5.646, 8.908, 22.679], [7.563, 3.189, 22.751], [8.196, 6.591, 22.608], [13.46, 2.033, 22.714], [10.871, 4.349, 22.684], [11.499, 7.774, 22.632], [4.914, 5.486, 22.645], [10.704, 2.639, 25.597], [8.074, 4.917, 25.597], [8.732, 8.334, 25.597], [4.786, 3.778, 25.597], [11.362, 6.056, 25.597], [2.813, 9.473, 25.597], [5.444, 7.195, 25.597], [4.786, 9.093, 28.356], [6.759, 3.398, 28.356], [7.416, 6.815, 28.356], [12.677, 2.26, 28.356], [10.047, 4.537, 28.356], [10.704, 7.954, 28.356], [4.128, 5.676, 28.356]]}, "structure_relaxed_by_DFT": {"cell_angstrom": [[9.206, 0.0, 0.0], [-4.603, 7.973, 0.0], [0.0, 0.0, 33.856]], "elements": ["Al", "Al", "Al", "Al", "Al", "Al", "Al", "Al", "Al", "Ta", "Ta", "Ta", "Ta", "Ta", "Ta", "Ta", "Ta", "Ta", "C", "C", "C", "C", "C", "C", "C", "C", "C", "Ta", "Ta", "Ta", "Ta", "Ta", "Ta", "Ta", "Ta", "Ta", "Al", "Al", "Al", "Al", "Al", "Al", "Al", "Al", "Al", "Ta", "Ta", "Ta", "Ta", "Ta", "Ta", "Ta", "Ta", "Ta", "C", "C", "C", "C", "C", "C", "C", "C", "C", "Ta", "Ta", "Ta", "Ta", "Ta", "Ta", "Ta", "Ta", "Ta", "Tl", "Tl", "Tl", "Tl", "Tl", "Tl", "Tl", "Tl", "Tl", "Tl", "Tl", "Tl", "Tl", "Tl", "Tl", "Tl", "Tl", "Tl", "Tl", "Tl", "Tl", "Tl", "Tl", "Tl", "Tl", "Tl", "Tl", "Tl"], "positions_angstrom": [[-0.003, 1.773, 5.5], [-1.537, 4.431, 5.5], [-3.071, 7.088, 5.5], [3.066, 1.773, 5.5], [1.532, 4.431, 5.5], [-0.003, 7.088, 5.5], [6.135, 1.773, 5.5], [4.6, 4.431, 5.5], [3.066, 7.088, 5.5], [1.529, 0.889, 7.719], [-0.006, 3.547, 7.719], [-1.54, 6.204, 7.719], [4.597, 0.889, 7.719], [3.063, 3.547, 7.719], [1.529, 6.204, 7.719], [7.666, 0.889, 7.719], [6.132, 3.547, 7.719], [4.597, 6.204, 7.719], [9.203, 0.002, 8.976], [7.669, 2.659, 8.976], [6.134, 5.317, 8.976], [3.066, 0.002, 8.976], [1.531, 2.659, 8.976], [-0.003, 5.317, 8.976], [6.134, 0.002, 8.976], [4.6, 2.659, 8.976], [3.066, 5.317, 8.976], [0.0, 1.772, 10.237], [-1.534, 4.429, 10.237], [-3.069, 7.087, 10.237], [3.069, 1.772, 10.237], [1.534, 4.429, 10.237], [0.0, 7.087, 10.237], [6.137, 1.772, 10.237], [4.603, 4.429, 10.237], [3.069, 7.087, 10.237], [1.538, 0.887, 12.454], [0.0, 3.542, 12.453], [-1.538, 6.203, 12.454], [4.603, 0.881, 12.454], [3.072, 3.542, 12.454], [1.533, 6.199, 12.454], [7.672, 0.883, 12.453], [6.136, 3.543, 12.453], [4.602, 6.203, 12.454], [0.001, 1.765, 14.686], [-1.534, 4.432, 14.684], [-3.067, 7.088, 14.696], [3.07, 1.767, 14.696], [1.537, 4.425, 14.687], [-0.002, 7.085, 14.695], [6.134, 1.77, 14.685], [4.606, 4.432, 14.69], [3.066, 7.086, 14.691], [-4.617, 7.968, 15.955], [-1.536, 2.656, 15.95], [-3.066, 5.333, 15.951], [-1.535, 7.969, 15.972], [1.545, 2.642, 15.954], [0.008, 5.304, 15.952], [1.521, 7.963, 15.956], [4.609, 2.666, 15.954], [3.072, 5.311, 15.941], [1.517, 0.872, 17.18], [0.012, 3.526, 17.146], [-1.517, 6.19, 17.178], [4.603, 0.899, 17.168], [3.075, 3.548, 17.172], [1.545, 6.181, 17.175], [7.649, 0.884, 17.16], [6.147, 3.568, 17.155], [4.592, 6.202, 17.187], [11.796, 1.915, 19.712], [8.798, 4.372, 19.832], [9.702, 7.436, 19.698], [5.801, 2.539, 19.779], [12.281, 5.239, 19.705], [4.174, 8.743, 19.779], [6.219, 6.232, 19.712], [5.617, 8.976, 22.56], [7.416, 3.279, 22.61], [8.098, 6.667, 22.44], [13.426, 2.083, 22.524], [10.798, 4.405, 22.489], [11.492, 7.868, 22.425], [4.807, 5.563, 22.506], [10.761, 2.651, 25.309], [8.13, 4.929, 25.309], [8.788, 8.346, 25.309], [4.843, 3.79, 25.309], [11.418, 6.068, 25.309], [2.87, 9.484, 25.309], [5.5, 7.207, 25.309], [4.843, 9.105, 28.067], [6.815, 3.41, 28.067], [7.473, 6.827, 28.067], [12.734, 2.271, 28.067], [10.103, 4.549, 28.067], [10.761, 7.966, 28.067], [4.185, 5.688, 28.067]]}, "work_of_adhesion_is_capped": "The calculated work to part is larger than the metal's own work of cohesion, so the work of adhesion is the latter. The work to part is the interface's, and a margin of under about 0.1 J/m² doesn't settle which would break first.", "run_times": ["search of a film's placings with PET-MAD (100 atoms): 45 s on 16 vCPUs (AMD EPYC).", "r²SCAN+rVV10 relaxation of a slab, 5 runs (28 to 100 atoms): 52 to 292 s each on 16 vCPUs (AMD EPYC, Intel Xeon)."]}